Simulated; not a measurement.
{"formula": "Ba2YPuS6", "space_group": "P2_1/c", "property": "magnetic ground state among collinear orders", "method": {"name": "r²SCAN+rVV10", "program": "dft", "known_error": "On compounds of Ce, Yb and the actinides in our tests, it told rightly whether a magnet has a net moment or is an antiferromagnet in 29 of 41, and gave moments to 30 of 43 that have no magnetic order."}, "notes": ["The moments are spins alone, and a site's is that within a sphere whose radius is about 0.4 of its atom's shortest bond.", "A label such as S1 counts that element's sites, in the structure's order.", "The values with spin–orbit coupling rest on a further run, with no atom moved and the spins started along c. All the others leave it out. A small change in an actinide's spin doesn't show that the coupling matters little.", "A partly filled 5f shell has several states in r²SCAN, and a calculation can end in one that is up to 0.1 eV per atom above the lowest, with another gap and another ranking of the magnetic orders.", "The moments on plutonium are the spins alone, without the orbital moment, which opposes the spin and is usually as large or larger. The real moments on plutonium, and their order, may be quite different, or they may vanish.", "r²SCAN puts the filled 5f levels of plutonium too high and the empty ones too low, so the real gap may be much wider than r²SCAN's."], "caution": "Some of these results are doubtful; see the notes after them.", "structure": {"cell": {"a": 7.145, "b": 7.385, "c": 12.497, "beta": 124.89}, "sites": [["Ba", "4e", 0.2653, 0.0601, 0.7492], ["Y", "2a", 0, 0, 0], ["Pu", "2d", 0.5, 0, 0.5], ["S", "4e", 0.1713, 0.0172, 0.255], ["S", "4e", 0.2517, 0.6991, 0.0438], ["S", "4e", 0.3473, 0.2086, 0.0436]], "relaxed_in": "r²SCAN+rVV10", "starting_structure": "a calculated one from the Alexandria database"}, "values": {"magnetic_order": "antiferromagnetic", "kind_of_order_is_decided_in_this_method": true, "net_moment_μB_per_formula_unit": 0.0, "site_moments_μB": {"Pu": [3.43, -3.43], "S1": [0.08, -0.08], "S2": [0.08, -0.08], "S3": [0.07, -0.07]}, "with_spin_orbit": {"sizes_of_spin_moments_μB": {"Pu": 3.18}}, "without_it_on_the_same_k_points": {"sizes_of_spin_moments_μB": {"Pu": 3.43}}, "list_of_orders": [{"order": "the ground state's order (spins opposed in all of the Pu–Pu pairs at 7.15 Å, half at 7.26 Å and none at 7.38 Å)", "energy_meV_per_magnetic_atom": -3.8}, {"order": "spins opposed in none of the Pu–Pu pairs at 7.15 Å, half at 7.26 Å and all at 7.38 Å", "energy_meV_per_magnetic_atom": -1.9}, {"order": "spins opposed in none of the Pu–Pu pairs at 7.15 Å, half at 7.26 Å and none at 7.38 Å", "energy_meV_per_magnetic_atom": -0.9}, {"order": "parallel spins", "energy_meV_per_magnetic_atom": 0}]}, "ground_state": {"method": "r²SCAN+rVV10", "program": "dft", "energy_above_hull_meV_per_atom": 75}, "notes_on_the_results": {"notes": ["By their coarse meshes of k-points, the list's energies can be several meV off.", "Spins are opposed in all of the Pu–Pu pairs at 7.15 Å and in half at 7.26 Å. The spins form alternating (100) layers, 5.9 Å apart. With its spins parallel, the net moment is 3.00 μB per formula unit, which counts the spin outside the spheres too.", "This is the lowest state found from eight collinear starts. The list's distances and energies, per Pu, are from rougher runs with fewer k-points, on the structure relaxed from parallel spins. With the full k-points, and relaxed only where that promised a gain, this state lies 3.7 meV per Pu below parallel spins. Relaxing this order promised next to no gain, so its structure is the one to which the parallel start relaxed. The list leaves out further states, from +1.0 up."]}}